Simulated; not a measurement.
{"formula": "CoICl", "space_group": "Pna2_1", "property": "magnetic ordering temperature, exchange couplings and magnons", "method": {"name": "r²SCAN+U+rVV10 (U = 2.3 eV on Co) fit to collinear orders' energies, with a classical Monte Carlo", "program": "The DFT code and UppASD 6.0.2", "known_error": "On oxides and fluorides with a U it was mostly too low, and came within a quarter of the measured ordering temperature for 7 of 9 in our first test but only 1 of 11 in a second, where it gave 0.1 to 2 times the measured one, and it was far too high for a ferromagnetic iodide."}, "notes": ["The couplings are from the energies of collinear orders, with the relaxed crystal held. 22 runs were made, in cells of up to 24 atoms. The k-meshes have 16 to 36 points.", "The magnons are from linear spin-wave theory without anisotropy.", "The Curie–Weiss temperature is much rougher than an ordering temperature, and can have the wrong sign where couplings compete.", "A coupling's neighbours are the number of such pairs that an atom of its first site has, on average.", "With the same couplings, quantum spins S would have mean-field and Curie–Weiss temperatures (S + 1)/S times as large as these classical ones.", "With a U the couplings and magnons may still be too strong. Classical spins order too low, which can hide that in the temperature.", "The values leave out spin–orbit coupling.", "The remaining notes are on the crystal's structure and ground state.", "In our tests on five chlorides and bromides, the gap in r²SCAN with a U was up to 1.5 eV too narrow.", "r²SCAN+U+rVV10 can choose the wrong magnetic order, or give one to a crystal that really has none."], "caution": "Some of these results are doubtful; see the notes after them.", "values": {"neel_temperature_K": 65, "mean_field_temperature_K": 102, "curie_weiss_temperature_K": -108, "model_keeps_the_order": true, "magnon_bandwidth_meV": 18, "fastest_magnon_speed_km_per_s": 6.8, "mean_spins_with_what_they_induce_μB": {"Co": 3.0}, "chief_couplings": [{"pair": "Co–Co", "distance_Å": 3.81, "neighbours": 2, "spins": "opposed", "J_meV": -7.21}, {"pair": "Co–Co", "distance_Å": 4.22, "neighbours": 2, "spins": "opposed", "J_meV": -5.97}, {"pair": "Co–Co", "distance_Å": 5.73, "neighbours": 2, "spins": "parallel", "J_meV": -0.07}, {"pair": "Co–Co", "distance_Å": 6.69, "neighbours": 2, "spins": "parallel", "J_meV": -0.35}, {"pair": "Co–Co", "distance_Å": 6.97, "neighbours": 2, "spins": "parallel", "J_meV": 0.06}, {"pair": "Co–Co", "distance_Å": 7.23, "neighbours": 2, "spins": "opposed", "J_meV": -0.16}, {"pair": "Co–Co", "distance_Å": 7.7, "neighbours": 2, "spins": "opposed", "J_meV": -0.22}]}, "structure": {"cell": {"a": 6.678, "b": 8.245, "c": 6.686}, "sites": [["Co", "4a", 0.0885, 0.1387, 0], ["I", "4a", 0.0935, 0.1254, 0.3902], ["Cl", "4a", 0.0874, 0.641, 0.3886]], "relaxed_in": "r²SCAN+U+rVV10 (U = 2.3 eV on Co)", "starting_structure": "a calculated one, made by putting other elements into a structure from the Materials Project or the Crystallography Open Database and relaxing it with the learned potential PET-OMat"}, "ground_state": {"method": "r²SCAN+U+rVV10", "program": "dft", "energy_above_hull_meV_per_atom": 59, "magnetic_order": "antiferromagnetic"}, "notes_on_the_results": {"notes": ["They are fitted to E = −Σ J e·e over pairs of unit vectors, so a positive J favours parallel spins. There are 12 couplings, out to 7.7 Å, which take in those of longer bonds. Of the couplings, 5 are too small to tell from none, and taken as none. The fit has no separate term for one bond within that reach, at 7.70 Å, so its coupling is either missing or taken in by others. The fit misses the energies by 0.06 meV per spin, where those energies span 27 meV per spin.", "All of one atom's couplings add up to: Co +26.4 meV. In such a sum each counts as positive where it favours this order. In the model, parallel spins lie 27 meV per spin above this order, with the structure held.", "In the model this order is stable against every small turn, so no spiral, canting or other order lies lower."]}, "run_times": {"this_property": ["r²SCAN+U+rVV10 single point, 4 runs (12 atoms, 36 k-points, spin-polarised): 71 to 83 s each on 4 vCPUs (Intel Xeon), summing to 5.3 min.", "r²SCAN+U+rVV10 single point, 18 runs (24 atoms, spin-polarised): from 13 s to 37 s (both of those: 18 k-points) on 16 vCPUs, summing to 7.6 min.", "UppASD, classical Heisenberg Monte Carlo temperature scan with the model's ground state and spin waves (4 spins and 28 couplings per cell, supercells of some thousands of spins): 16 s on 16 vCPUs (Intel Xeon).", "Together these used 2.5 vCPU-hours."]}}